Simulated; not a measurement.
{"material": "A free film of non-polar orthorhombic (Pbcn) ZrO2 with (010) faces, 4 layers of cations thick, at its crystal's own lattice, bare", "series": [], "method": "Plane-wave PAW DFT in VASP 6.6.1, with static nuclei and a 600 eV cutoff, on a neutral periodic film of Zr8O16 with 14 Å of vacuum and a dipole correction. It was cut from the crystal's r²SCAN+rVV10 structure (indexed on a cell of 5.029, 5.615 and 5.183 Å at 90.0°, 90.0° and 90.0°), with a face of 5.029 × 5.183 Å at 90.0°. Energies are on a 2×2 k-mesh that is shifted off Γ. Levels are on a 2×2 one with Γ, which can miss a band's edge, and so are HSE06's energies, as differences from r²SCAN+rVV10's. One-shot HSE06 is HSE06's energy and levels on r²SCAN+rVV10's orbitals, without self-consistency. There is no vibrational energy, substrate or electrode. The learned potential PET-MAD, with an electrostatic term of ours, relaxed 356 arrangements of a face on 2 cuts of the crystal, with the inside held, and then 24 whole films. It also relaxed 1 start made from the forms that like films take at another thickness or strain, in a smaller cell or in a like compound. With steps from PET-MAD, r²SCAN+rVV10 relaxed 4 structures, and this is the lowest that keeps the phase. The others ended -4.40, -4.41 and -4.47 eV from it. One that only DFT keeps may have little or no barrier against leaving its phase. No larger cell was searched, and no other phase unless this film or a like one fell into it. Every atom was free, with no symmetry. The other functionals' values are single points on that structure and on its crystal's. By our own marks, a film keeps its phase if at most a twentieth of its middle layers' bonds break, as few are new, and as vectors they lie within 0.35 Å of the crystal's on average. A bond that moves by over 1.2 Å counts as broken.", "known_errors": ["r²SCAN+rVV10's bare surface energies, as means over Wulff shapes, against 17 measured on oxides, nearly all by calorimetry on powders: 28% off on average (our mark is 25%), and 7 are too large in size; the changes between them are 79% off (mark 50%), and 37 of 49 go the right way. This missed our marks. The measurements disagree too: monoclinic ZrO2 has 3.45 J/m² by its heat of solution (Radha et al., 2009), and 1.93 by that of adsorbing water (Drazin and Castro, 2015).", "r²SCAN+rVV10's shifts of the outer atoms, against 18 from diffraction on TiO2, Al2O3, MgO and ZnO: 64% off on average (our mark is 40%), and 12 are too large in size; 16 of 18 have the right sign. This missed our marks.", "The crystals' ionisation energies in HSE06, one-shot or self-consistent, against 9 from photoemission on oxides and GaN: 7% off on average (our mark is 10%), and 3 are too large in size; the changes between them are 71% off (mark 50%), and 24 of 27 go the right way. This missed our marks.", "A search with twice the effort, from another seed, found a lower form, by over 0.02 J/m², in 0 of 40 bare films that keep their phase. The largest gain was 0.00 J/m², or 0% of their mean surface energy.", "The records give the forms so found, but a film with no such start may have missed as much.", "In PBEsol, Quantum ESPRESSO's energies for each area differ from VASP's by 1.1% on average, in 82 of our bare films.", "On average over the 319 of our bare ZrO2 films that had both, one-shot HSE06 differs from self-consistent HSE06 by 0.2% in the energy for each area, +0.05 eV (+0.6%) in the ionisation energy and +0.12 eV (+2.4%) in the gap."], "doubts": ["Some of these results are doubtful; see the notes after them."], "thickness_at_the_crystal's_density_nm": 1.12, "r²SCAN+rVV10_phase": "Of the 36 bonds that its middle has as cut, it has broken 0, and it has made 0 new. As vectors they lie 0.20 Å from the crystal's. The coordination there is 5.9. So it keeps its phase. It is only metastable, as another film that was found lies 4.47 eV a cell (559 meV per cation) lower in r²SCAN+rVV10, at the same lattice. Of the 36 bonds that that one's middle has as cut, it has broken 0, and it has made 6 new. As vectors they lie 0.29 Å from the crystal's. The coordination there is 5.9. So it has left its phase, as it was cut. Of the compound's crystals that we calculated, each turned and strained to fit, the nearest to its middle is non-polar orthorhombic (Pbcn), with the atoms a root-mean-square 0.23 Å off, and the next is tetragonal (P4₂/nmc), at 0.26 Å. That is no close fit.", "energies": {"about": "The film's energy over that of its crystal, for the area of its two faces, so it's their mean.", "excess_energy_J_per_m2": {"r²SCAN+rVV10": 2.814, "r²SCAN": 2.585, "PBEsol": 2.393, "LDA": 2.624, "one-shot HSE06": 2.429, "HSE06": 2.427, "spread_as_percent_of_the_main_value": 15}, "the_compound's_usual_phase": "monoclinic (P2₁/c)", "the_film's_energy_over_that_phase's_crystal_meV_per_cation": {"r²SCAN+rVV10": 1286.9, "r²SCAN": 1177.3, "PBEsol": 1132.6, "LDA": 1265.2, "one-shot HSE06": 1096.5, "HSE06": 1099.0}, "its_own_crystal's_part_of_that_meV_per_cation": {"r²SCAN+rVV10": 142.5, "r²SCAN": 125.9, "PBEsol": 159.5, "LDA": 198.1, "one-shot HSE06": 108.6, "HSE06": 112.1}}, "r²SCAN+rVV10_stress": {"about": "The film's stress beyond its crystal's, as the mean of its two faces. It's positive where a face would shrink, and x is along the cell's first axis.", "excess_stress_N_per_m": {"xx": -0.19, "yy": -5.69, "xy": 0.0}}, "levels_eV": {"the_top's_vacuum_over_the_bottom's": {"r²SCAN+rVV10": -0.01, "r²SCAN": -0.01, "PBEsol": -0.01, "LDA": -0.01, "HSE06": -0.01}, "about_the_edges": "Against the vacuum beside each face. The film's own edges are its last filled and first empty levels, wherever in the film they lie. The crystal's edges are those of the bulk, placed by the mean potential at the middle layers' cations, so they leave out surface states and confinement.", "the_film's_own_edges": {"r²SCAN+rVV10": {"top": {"ionisation_energy": 4.57, "electron_affinity": 1.32}, "bottom": {"ionisation_energy": 4.57, "electron_affinity": 1.33}, "gap": 3.25}, "one-shot HSE06": {"top": {"ionisation_energy": 5.37, "electron_affinity": 1.2}, "bottom": {"ionisation_energy": 5.38, "electron_affinity": 1.21}, "gap": 4.17}, "HSE06": {"top": {"ionisation_energy": 5.27, "electron_affinity": 1.24}, "bottom": {"ionisation_energy": 5.28, "electron_affinity": 1.25}, "gap": 4.03}}, "the_crystal's_edges": {"r²SCAN+rVV10": {"top": {"ionisation_energy": 5.18, "electron_affinity": 0.1}, "bottom": {"ionisation_energy": 5.19, "electron_affinity": 0.11}, "gap": 5.08}, "one-shot HSE06": {"top": {"ionisation_energy": 5.93, "electron_affinity": -0.41}, "bottom": {"ionisation_energy": 5.94, "electron_affinity": -0.4}, "gap": 6.34}, "HSE06": {"top": {"ionisation_energy": 5.83, "electron_affinity": -0.41}, "bottom": {"ionisation_energy": 5.84, "electron_affinity": -0.4}, "gap": 6.25}}}, "r²SCAN+rVV10_structure": {"about": "Coordinations are Hoppe's effective ones, with their weighted bond lengths. An anion's charge is Bader's, with its hydrogens'. A face's anions are those down to 1.2 Å under its outer layer of cations.", "space_group_within_0.05_A": "P2_12_12", "its_cut_leaves_two_like_faces": true, "the_crystal": {"coordination": 5.7, "bond_A": 2.096, "bader_charge_e": 2.69, "anions": ["8 O on 3 cations at 2.11 Å, -1.34 e"]}, "layers_of_cations_from_the_top": {"coordination": [5.0, 5.9, 5.9, 5.0], "bond_A": [2.049, 2.094, 2.094, 2.048], "bader_charge_e": [2.56, 2.69, 2.69, 2.56]}, "each_face's_anions_and_any_foreign_ones_inside": {"top": ["2 O on 2 cations at 2.01 Å, -1.27 e", "2 O on 3 cations at 2.05 Å, -1.29 e"], "bottom": ["2 O on 2 cations at 2.01 Å, -1.27 e", "2 O on 3 cations at 2.05 Å, -1.29 e"]}, "cell_A": [[5.029, 0.0, 0.0], [0.0, 5.183, 0.0], [0.0, 0.0, 24.1]], "fractional_positions": {"Zr": "0.9997 0.7490 0.7098; 0.9998 0.2490 0.6419; 0.4995 0.7493 0.5995; 0.4999 0.2493 0.5174; 0.9998 0.7495 0.4826; 0.9999 0.2495 0.4005; 0.4998 0.7495 0.3580; 0.4998 0.2495 0.2902", "O": "0.7991 0.4259 0.7065; 0.2015 0.0713 0.7062; 0.7672 0.9145 0.6540; 0.2320 0.5834 0.6540; 0.7237 0.4198 0.5853; 0.2753 0.0784 0.5852; 0.7249 0.9212 0.5342; 0.2744 0.5773 0.5342; 0.7745 0.4214 0.4658; 0.2250 0.0775 0.4658; 0.7754 0.9202 0.4147; 0.2240 0.5788 0.4147; 0.7320 0.4149 0.3460; 0.2674 0.0839 0.3460; 0.2985 0.5721 0.2937; 0.7007 0.9266 0.2936"}}, "notes_on_the_results": {"doubts": ["ZrO2's free Pbcn crystal isn't quite a minimum in r²SCAN+rVV10. ", "Any faces with which it leaves its phase are passed over, so its faces needn't be those that it has at other thicknesses.", "Like films are cut between two layers of cations, but on that cut this one leaves its phase. It keeps it only when cut through a rumpled layer, as here, which costs over 1 J/m² more. So its energy and stress don't stand for this face, and each of its layers joins halves of two.", "No barrier towards the lower film was calculated, so this one may only rest on a shoulder on the way there."]}, "run_times": ["a crystal's r²SCAN+rVV10 relaxation in VASP, with steps from PET-MAD, 10 runs (12 to 24 atoms): 274 to 1,537 s each on 16 vCPUs (AMD EPYC, Intel Xeon).", "a search of the faces with the learned potential PET-MAD, 2 runs (24 atoms): 155 to 297 s each on 16 vCPUs (AMD EPYC).", "a film's r²SCAN+rVV10 relaxation in VASP, with steps from PET-MAD, 5 runs (24 atoms): 338 to 1,805 s each on 16 vCPUs (AMD EPYC).", "relaxations with the learned potential PET-MAD (24 atoms): 27 s on 8 vCPUs (AMD EPYC).", "a film's single points in VASP, in r²SCAN+rVV10, r²SCAN, PBEsol and the LDA, with Bader's charges by critic2 (24 atoms): 291 s on 16 vCPUs (AMD EPYC).", "a film's one-shot HSE06 single point in VASP, after one in r²SCAN+rVV10 (24 atoms): 203 s on 16 vCPUs (AMD EPYC).", "a film's HSE06 single point in VASP, after one in r²SCAN+rVV10 (24 atoms): 1,761 s on 16 vCPUs (AMD EPYC).", "a crystal's single points in VASP, in r²SCAN+rVV10, r²SCAN, PBEsol and the LDA, with Bader's charges by critic2 (12 atoms): 255 s on 8 vCPUs (AMD EPYC).", "a crystal's one-shot HSE06 single point in VASP, after one in r²SCAN+rVV10, 3 runs (12 atoms): 153 to 199 s each on 8 vCPUs (AMD EPYC).", "a crystal's HSE06 single point in VASP, after one in r²SCAN+rVV10 (12 atoms): 517 s on 16 vCPUs (Intel Xeon).", "a crystal's single points in VASP, in r²SCAN+rVV10, r²SCAN, PBEsol and the LDA, with Bader's charges by critic2, 2 runs (12 atoms): 179 to 256 s each on 16 vCPUs (AMD EPYC).", "a crystal's HSE06 single point in VASP, after one in r²SCAN+rVV10, 2 runs (12 atoms): 838 to 1,148 s each on 32 vCPUs (AMD EPYC).", "a crystal's r²SCAN+rVV10 relaxation in VASP, with steps from PET-MAD, 2 runs (12 atoms): 330 to 446 s each on 8 vCPUs (Intel Xeon)."]}